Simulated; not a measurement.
{"formula": "CuBSe2", "space_group": "I-42d", "property": "point defect", "of": {"defect": "interstitial Cu"}, "method": {"name": "HSE06 supercell at one k-point, with the atoms held where r²SCAN left them after a search in PBEsol, and corrected for its size", "program": "VASP 6.6.1, with our DFT code for the band gap and the permittivities, our DFT code for the step to the valence-band top, and pydefect 0.10.1 for the correction", "known_error": "This sort of defect wasn't checked systematically, but donors' levels deeper than 0.1 eV were 0.3 eV from measured ones on average, and anion vacancies' 0.5 eV. Any check of this hybrid's levels against measurement, here or in the notes, used r²SCAN's step from the supercell's highest filled level to the valence-band top. None was repeated with the hybrid's own step, which is used here. That step is calculated in our DFT code, and is taken to be the same in VASP."}, "notes": ["Each charge's spin was chosen in PBEsol, at a k-point that splits degenerate levels, so a higher one may be the true one. Only its likeliest places were calculated, so a lower one may have been missed. Only the nearest neighbours are listed, so longer bonds may be left out.", "The remaining notes are on the crystal's structure and ground state.", "r²SCAN puts Cu's and Ag's filled d levels too high, so such a compound's gap is typically 0.6 to 1.1 eV too narrow, and can close."], "structure": {"cell": {"a": 5.287, "c": 9.67}, "sites": [["Cu", "4a", 0, 0, 0], ["B", "4b", 0, 0, 0.5], ["Se", "8d", 0.2963, 0.25, 0.125]], "relaxed_in": "r²SCAN", "starting_structure": "a calculated one from the Materials Project"}, "values": {"host_band_gap_eV": 2.39, "stable_charges": [1, -1, -2], "transition_levels": [{"charges": "+1/-1", "above_valence_band_eV": 1.87, "below_conduction_band_eV": 0.53}, {"charges": "-1/-2", "above_valence_band_eV": 2.34, "below_conduction_band_eV": 0.05}]}, "ground_state": {"method": "r²SCAN", "program": "our DFT code", "energy_above_hull_meV_per_atom": 42, "magnetic_order": "none"}, "notes_on_the_results": {"notes": ["Charges from +3 to −3 were calculated, in a supercell of 48 atoms whose images lie 9.7 Å apart. There, at one mean-value k-point, away from Γ, VASP relaxed 13 defect structures with PBEsol, and then, with r²SCAN, the best at each charge that the defect held. A relaxation stops, often at its first step in the second functional, once it is predicted to gain under 4 meV more in the first or 8 meV in the second, and that gain is counted. One that runs out of steps may have up to 50 meV left. The size correction (after Kumagai and Oba) uses a static permittivity of 9.9.", "VASP then ran HSE06 on four of the defect's structures and on the perfect cell, with the atoms held. Those are the states that were stable in r²SCAN or might become so, and the hybrid hasn't tested any other charge. The valence-band top is the perfect cell's highest level, moved by HSE06's own step from its k-point to the true top, and the gap of 2.4 eV is HSE06's by our DFT code. The step from the perfect cell's highest filled level to the valence-band top is 0.47 eV, by two HSE06 runs in our DFT code on r²SCAN's structures: the perfect supercell at its one k-point, and the crystal's own cell on a k-mesh. Having only one k-point shifts that level, usually downwards through the exact exchange, and counting the step from it cancels that error.", "As the Fermi level rises through the gap, the defect's charge goes from +1 to −1, then −2. (+1/−1) lies 1.87 eV above the valence-band top and 0.53 eV below the conduction-band bottom. It takes more than one electron at once (negative U), and there the charge 0 lies 0.21 eV higher. (−1/−2) lies 2.34 eV above the valence-band top and 0.05 eV below the conduction-band bottom.", "At a charge of +1, it has 2 B at 2.25 to 2.28 Å, 2 Cu at 2.37 Å and 5 Se at 2.48 to 2.69 Å. At a charge of −1, it has 2 B at 1.98 to 2.24 Å, 1 Se at 2.31 Å and 2 Cu at 2.35 Å, and one B atom has moved 1.1 Å towards it. At a charge of −2, with one unpaired electron and 58% of the atoms' spin on one B and one Cu, it has 2 B at 1.97 to 2.07 Å, 1 Se at 2.22 Å and 2 Cu at 2.38 to 2.52 Å, and one B atom has moved 1.1 Å towards it.", "At a charge of −3 at least one starting structure didn't settle, or rearranged the whole cell, and is left out. Where Cu has a partly filled d or f shell, its levels are less sure, since its structures and spins are r²SCAN's, and a hybrid too can misplace such a shell. That near the conduction-band bottom, and at so high a charge, (−1/−2) may not lie in the gap at all, given the error of the correction for the cell's size."]}, "run_times": {"this_property": ["Our DFT code, r²SCAN single point (8 atoms, 75 k-points): 4 s on 4 vCPUs (AMD EPYC).", "Our DFT code, HSE06 single point with band energies (8 atoms, 75 k-points, bands at 2 k-points): 17 s on 16 vCPUs (AMD EPYC).", "Our DFT code, r²SCAN single point with band energies (8 atoms, 147 k-points, bands at 4 k-points): 13 s on 4 vCPUs (AMD EPYC).", "Our DFT code, r²SCAN DFPT Γ-point phonons, permittivity and Born charges with their ground state (8 atoms, 5×5×5 k-mesh, 5×5×5 k-mesh for the density and further k-points of its own for the field's response): 31 s on 16 vCPUs (Intel Xeon).", "pydefect, finite-size charge corrections, 22 runs: 2 to 3 s each on 4 vCPUs (Intel Xeon), summing to 45 s.", "Our DFT code, HSE06 single point of the perfect supercell for the step to the valence-band top (48 atoms, 1 k-point): 12 s on 16 vCPUs (Intel Xeon).", "Our DFT code, HSE06 single point with band edges for the step to the valence-band top (8 atoms, 180 k-points): 16 s on 16 vCPUs (Intel Xeon).", "Its runs, timed or not, include those on the perfect crystal, and the semilocal search for the defect's structures."]}}